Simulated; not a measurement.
{"formula": "V2Pt9Au", "space_group": "P4/mmm", "property": "magnetocrystalline anisotropy and orbital moments", "method": {"name": "r²SCAN with spin–orbit coupling, in the projected form, by second variation, summed by tetrahedra", "program": "dft", "known_error": "On 20 ferromagnetic metals in our tests, given their measured structures and orders, it had the measured easy direction for 16 and the anisotropy constant within a factor of two for 10, but another order can reverse its sign. r²SCAN has no unique form for spins that can tilt. On 60 random magnets with small cells, in the DFT code but with smearing, older PAW data and coarser k-meshes, the spin–orbit part in its multicollinear form, which we trust less, differed from the projected form's by a median of 21%, and had the other sign for 6. In the projected form, second variation came within 10% of self-consistent runs for 56 of the 58 of those that had both."}, "notes": ["With so heavy an element, second variation can be a third off a self-consistent result.", "The anisotropy is for 0 K, and includes the dipolar energy. We haven't tested the orbital moments against measurements.", "An element's sites are numbered as they come in the structure.", "The remaining notes are on the crystal's structure and ground state.", "r²SCAN can give a metal moments that are too large, or that the real one lacks, and can choose the wrong order."], "values": {"anisotropy_constant_MJ_per_m3": 3.88, "anisotropy_energy_meV_per_magnetic_atom": 2.2, "easy_axis": "c", "direction_is_clear_of_the_k_point_error": true, "orbital_moments_μB": {"spins along c": {"V": 0.074, "Pt3": 0.054, "Pt4": 0.026}, "spins along a": {"V": 0.064, "Pt3": 0.034, "Pt4": 0.019}}}, "structure": {"cell": {"a": 3.904, "c": 11.903}, "sites": [["V", "2g", 0, 0, 0.3293], ["Pt", "1c", 0.5, 0.5, 0], ["Pt", "2e", 0, 0.5, 0.5], ["Pt", "2h", 0.5, 0.5, 0.339], ["Pt", "4i", 0, 0.5, 0.1779], ["Au", "1a", 0, 0, 0]], "relaxed_in": "r²SCAN", "starting_structure": "a calculated one from the Alexandria database"}, "ground_state": {"method": "r²SCAN", "program": "dft", "energy_above_hull_meV_per_atom": 9, "magnetic_order": "antiferromagnetic"}, "notes_on_the_results": {"notes": ["In the calculated order, spins are parallel out to 3.90 Å, and opposed in all of the V–V pairs at 4.06 Å and in none at 5.52 Å. The real crystal's pattern can be another.", "Spin–orbit coupling is added to the collinear state by second variation. In r²SCAN the spin moments within atomic spheres are V ±1.39 μB.", "The easy axis is c. Spins at right angles to it, along a, cost 2.20 meV per magnetic atom more, so K = 3.88 MJ/m³, to within about 0.20 from the k-points and how they are summed.", "In meV per magnetic atom, the energy along a less that along c is made of +2.25 from spin–orbit coupling in second variation with smearing, −0.04 from removing the smearing and −0.01 from the dipolar fields between the atoms (without a sample's shape). Half the change in each element's spin–orbit energy is V −0.14, Pt +2.62, Au −0.14. That splits what two elements cause together equally between them, and would add up to the first part if second order were exact.", "Orbital moments are means over a site's atoms, projected on orthogonalised (Löwdin) atomic orbitals, in second variation, and positive where parallel to the atom's spin.", "The dipolar part is summed over the spin density of the run without spin–orbit coupling. It leaves out each atom's field on itself, taking an atom to be all the points that lie nearest to it.", "In its projected form, r²SCAN sees the spin density only along the direction that is being tested, so a tilt of the spins away from that direction has no exchange field.", "The finest k-mesh has 5,400 points. The directions' energies are summed on it by tetrahedra, which have no smearing but converge more slowly with the k-mesh. The density, the spin and orbital moments and the elements' shares have a Gaussian smearing of 0.1 eV. The PAW data and the cutoff, of 627 eV, are the defaults of the DFT code."]}, "run_times": {"this_property": ["r²SCAN single point (12 atoms, 200 k-points, spin-polarised): 24 s on 8 vCPUs (Intel Xeon).", "NumPy and SciPy, dipolar sum over the spin density: 5 s on 8 vCPUs (Intel Xeon).", "r²SCAN single point with force-theorem magnetic anisotropy, continued from the converged state, 2 runs (12 atoms, 200 k-points, spin-polarised): 3.3 min (1,600-point k-mesh for the non-self-consistent bands) and 6.3 min (5,400-point k-mesh for the non-self-consistent bands) on 8 vCPUs (Intel Xeon).", "Together these used 81 vCPU-minutes."]}}